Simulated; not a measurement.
{"material": "amorphous SiO₂/largely crystalline HfO₂ with an oxide layer of 75% Y and 25% Gd", "family": "dipole layers between amorphous silica and largely crystalline hafnia", "design": {"dopant": "Y", "codopant": "Gd", "share": 25}, "added_cations_1e14_per_cm2": {"Gd": 1.81, "Y": 5.44}, "method": "Learned potentials made this structure. NEP89 quenched the two films, and PET-MAD relaxed them, and then, with every mass set to 25 u, melted the middle of the stack at 5000 K, held it at 3200 K for 4.5 ps, cooled it to 1400 K in 9 ps and then to 100 K, and relaxed it. r²SCAN in VASP at 420 eV (PAW, Γ point, dipole correction) then relaxed it for up to 12 steps, towards 0.12 eV/Å. Atoms tagged 0 stayed where the potentials put them, and those tagged 2 moved as one body. A threshold shift is the vacuum step of a blank, which is the same stack with a layer of HfO₂, less this stack's. The learned potential is poor for open 4f shells, so it melted Y in place of Gd, and only the DFT relaxation tells the two apart. There Gd is trivalent, with its 4f electrons held in the core, so their levels are left out of the gap. Our DFT code has no PAW file of Eu, Gd or Yb with 4f in the core, so VASP calculated these cells. The undoped ones are our DFT code's.", "check_against_measurements": "This method missed its check: for six elements, differences between mean shifts were 0.32 V off, where 0.25 was allowed and predicting no change gives 0.44. That supports a large change's direction, and not its size. The other quantities are unchecked. Measured with Gd alone, in other stacks: about −0.35 V from a cap of unknown dose, though +0.11 V without the gate's silicon overlayer (Caraveo-Frescas et al., Applied Physics Letters, 2012). Measured with Y alone, in other stacks: −0.14 V for 0.1 nm of its oxide, and −0.22 V for 0.7 nm (Zheng et al., IEEE Transactions on Electron Devices, 2022).", "limits": "There is no silicon channel, gate metal or fixed charge, and the layer was put at the interface by hand. The potentials have no explicit long-range electrostatics. PET-MAD's energies favour large dipoles more than r²SCAN's do, so it probably exaggerates differences between layers. The slab's free faces can set its gap. The melt's height is fixed by an assumed volume for each oxide, which the added thickness mostly repeats.", "note": "This is one small glass. Its step scatters from glass to glass by 0.6 to 1.2 V, depending on the layer, so only the mean of many is a prediction. A state's shares are of its weight inside VASP's PAW spheres, and another division would give other shares.", "zero_of_the_shifts": "The blank only adds HfO₂ to HfO₂, which should shift nothing, yet its vacuum step lies 0.26 ± 0.05 V from that of the stack with no layer, for an unknown cause. So the zero of these shifts is unsure by about that much, and those from the blank were mostly more negative than the measured ones.", "threshold_shift_of_all_cells_V": {"mean": -0.417, "standard_error": 0.066, "cells": 128, "mean_from_the_stack_with_no_layer": -0.152}, "r2SCAN": {"vacuum_step_hafnia_less_silica_eV": 0.04, "slab_gap_eV": 4.051, "highest_filled_state_shares": {"O": 0.95, "Si": 0.0, "Hf": 0.05, "Gd": 0.0, "Y": 0.0}, "lowest_empty_state_shares": {"O": 0.43, "Si": 0.25, "Hf": 0.08, "Gd": 0.09, "Y": 0.15}, "threshold_shift_V": -1.83, "largest_force_left_eV_per_angstrom": 0.115, "dopants": {"Gd": {"effective_coordination_number": 6.42, "oxygen_bond_angstrom": 2.39, "share_of_its_oxygens_on_Si": 0.2, "share_of_its_oxygens_on_Hf": 1.0}, "Y": {"effective_coordination_number": 5.36, "oxygen_bond_angstrom": 2.28, "share_of_its_oxygens_on_Si": 0.5, "share_of_its_oxygens_on_Hf": 0.62}}, "Si_O_Si_bridges": 41, "oxygens_on_one_Si": 14, "O_O_bonds": 0}, "structure_from_the_learned_potentials": {"cell_angstrom": [10.5, 10.5, 29.0], "elements": "O O Si O Si O Si O O O O Si O Si O O Si O O O O O O Si O O O O Si O O O Si Si Si O O Si O O Si O Si O O Si Si O O Si O Si Si O Si Si O O O O O O O O O O O Si O O Si Si Hf O O Hf O Hf Hf O O O O O O Hf O Hf O O O O O Hf Hf O Hf Hf O O Hf Hf O O Hf Hf Hf O O Hf O Hf O O O O O O Hf Hf O O O Hf O Hf O O O O O O O O O O O O Hf O O O Hf Hf O Gd Y O O Y O Y O Y O O O Y O O O O Y Gd", "tags": "11100011000100101010111111001111011110100100110001010000101110011011010122222211221222221121222212211121121121211122221212121121112111112112112111111111111111111111", "positions_angstrom": [[6.888, 3.329, 10.689], [4.441, 9.598, 11.813], [1.486, 5.984, 10.402], [10.055, 2.446, 8.878], [4.059, 4.326, 5.928], [10.076, 6.903, 7.72], [4.67, 6.293, 13.39], [8.827, 0.247, 10.039], [9.13, 8.247, 5.841], [6.52, 6.773, 7.683], [8.006, 0.011, 5.773], [5.63, 8.588, 11.431], [5.602, 4.932, 5.862], [1.937, 6.441, 5.62], [1.111, 7.404, 9.695], [5.473, 0.71, 6.511], [7.299, 5.519, 14.291], [7.048, 4.171, 7.915], [7.124, 9.416, 11.619], [9.766, 10.467, 7.626], [0.77, 2.77, 11.427], [5.627, 8.078, 9.884], [6.054, 8.784, 15.876], [3.778, 1.806, 9.174], [5.213, 4.808, 9.436], [1.511, 5.795, 11.987], [3.003, 5.303, 5.082], [2.064, 6.485, 7.246], [0.279, 9.538, 12.71], [4.238, 2.438, 16.459], [3.134, 3.24, 9.68], [3.44, 6.872, 14.298], [3.913, 1.186, 6.355], [8.55, 9.251, 10.657], [6.246, 3.583, 9.226], [5.595, 1.142, 14.329], [7.487, 5.166, 12.701], [9.46, 9.825, 6.136], [5.762, 6.022, 14.625], [7.665, 1.368, 7.968], [1.809, 9.397, 5.878], [8.182, 8.062, 9.608], [6.841, 5.403, 6.86], [6.835, 9.361, 7.887], [9.785, 8.826, 11.574], [10.451, 3.453, 10.203], [6.793, 7.977, 8.742], [0.389, 10.054, 5.352], [3.007, 0.001, 5.645], [8.849, 5.519, 18.958], [3.948, 2.685, 5.636], [3.681, 4.673, 9.002], [1.074, 7.456, 8.081], [0.328, 6.162, 5.315], [9.141, 1.09, 8.642], [9.542, 6.713, 6.193], [3.332, 0.672, 10.186], [3.537, 4.511, 7.409], [5.343, 2.223, 8.962], [7.46, 4.164, 15.155], [0.772, 4.734, 9.605], [3.166, 1.264, 7.8], [1.465, 8.93, 7.44], [9.178, 4.23, 10.839], [5.482, 7.388, 12.474], [2.218, 7.992, 5.116], [9.924, 0.355, 13.143], [7.964, 3.858, 11.828], [8.254, 5.712, 6.08], [3.418, 1.414, 12.62], [6.946, 0.243, 7.017], [3.173, 0.114, 11.697], [9.8, 8.765, 23.48], [2.797, 2.268, 21.912], [8.046, 4.672, 23.907], [8.049, 0.857, 22.392], [9.795, 2.27, 21.909], [4.548, 0.857, 22.395], [3.144, 4.919, 19.496], [8.021, 0.679, 20.316], [2.797, 7.515, 21.895], [1.048, 9.909, 23.912], [9.808, 1.546, 18.56], [8.052, 9.914, 23.913], [9.799, 4.988, 22.092], [6.299, 8.766, 23.484], [6.297, 10.242, 22.103], [1.05, 6.103, 22.375], [0.564, 8.447, 13.851], [3.08, 6.005, 17.85], [4.545, 9.913, 23.918], [9.828, 2.629, 15.848], [9.804, 7.516, 21.892], [2.799, 3.521, 23.493], [6.298, 3.524, 23.488], [8.046, 2.228, 23.864], [0.237, 2.616, 19.836], [9.797, 3.522, 23.491], [9.8, 10.242, 22.097], [10.273, 9.898, 17.094], [3.847, 1.927, 18.475], [1.178, 6.881, 18.116], [4.55, 2.226, 23.868], [2.114, 3.072, 19.149], [6.104, 7.178, 19.688], [1.049, 0.856, 22.391], [9.457, 4.615, 15.865], [2.098, 8.078, 16.603], [1.048, 7.467, 23.851], [5.984, 0.285, 16.136], [1.049, 4.666, 23.909], [1.741, 10.03, 16.524], [4.569, 6.031, 20.316], [7.657, 10.119, 17.769], [6.298, 4.989, 22.087], [8.051, 7.473, 23.846], [6.294, 2.268, 21.908], [2.8, 4.986, 22.095], [2.85, 9.684, 19.966], [8.049, 6.106, 22.373], [4.686, 8.79, 19.625], [4.55, 4.67, 23.909], [1.448, 5.912, 19.928], [2.798, 8.764, 23.483], [1.021, 0.649, 20.345], [3.497, 1.585, 14.736], [1.044, 2.223, 23.865], [7.474, 8.632, 19.67], [4.753, 3.679, 18.792], [8.129, 4.923, 17.602], [6.3, 7.519, 21.894], [5.322, 0.597, 18.033], [10.295, 4.64, 14.086], [6.076, 6.858, 17.705], [2.563, 0.261, 18.22], [1.574, 0.896, 15.071], [4.552, 7.472, 23.846], [1.303, 8.617, 19.266], [6.379, 10.337, 19.583], [2.798, 10.24, 22.099], [9.836, 4.317, 19.389], [4.35, 0.801, 20.254], [4.549, 6.105, 22.374], [8.926, 1.048, 16.776], [8.344, 2.625, 12.79], [6.173, 3.869, 17.001], [2.815, 3.667, 12.072], [7.968, 0.075, 15.221], [0.47, 5.841, 16.425], [4.281, 7.598, 16.313], [3.793, 10.231, 15.79], [7.551, 0.693, 13.255], [7.766, 5.918, 20.104], [1.176, 6.436, 14.216], [9.557, 6.939, 18.448], [1.731, 9.946, 11.99], [2.36, 3.223, 14.097], [7.84, 8.025, 16.797], [3.026, 5.825, 9.87], [7.153, 2.032, 16.865], [4.382, 4.972, 12.583], [8.343, 6.517, 15.063], [0.244, 2.409, 13.767], [9.706, 9.828, 19.519]]}, "structure_after_r2SCAN": {"cell_angstrom": [10.5, 10.5, 29.0], "elements": "O O Si O Si O Si O O O O Si O Si O O Si O O O O O O Si O O O O Si O O O Si Si Si O O Si O O Si O Si O O Si Si O O Si O Si Si O Si Si O O O O O O O O O O O Si O O Si Si Hf O O Hf O Hf Hf O O O O O O Hf O Hf O O O O O Hf Hf O Hf Hf O O Hf Hf O O Hf Hf Hf O O Hf O Hf O O O O O O Hf Hf O O O Hf O Hf O O O O O O O O O O O O Hf O O O Hf Hf O Gd Y O O Y O Y O Y O O O Y O O O O Y Gd", "tags": "11100011000100101010111111001111011110100100110001010000101110011011010122222211221222221121222212211121121121211122221212121121112111112112112111111111111111111111", "positions_angstrom": [[6.987, 3.24, 10.603], [4.447, 9.543, 11.793], [1.518, 5.975, 10.366], [10.055, 2.446, 8.878], [4.059, 4.326, 5.928], [10.076, 6.903, 7.72], [4.684, 6.153, 13.22], [8.844, 0.201, 10.026], [9.13, 8.247, 5.841], [6.52, 6.773, 7.683], [8.006, 0.011, 5.773], [5.642, 8.55, 11.408], [5.602, 4.932, 5.862], [1.937, 6.441, 5.62], [1.129, 7.405, 9.689], [5.473, 0.71, 6.511], [7.273, 5.362, 14.178], [7.048, 4.171, 7.915], [7.142, 9.36, 11.577], [9.766, 10.467, 7.626], [0.799, 2.742, 11.332], [5.614, 8.076, 9.855], [5.934, 8.446, 15.937], [3.793, 1.781, 9.17], [5.234, 4.765, 9.443], [1.522, 5.763, 11.943], [3.003, 5.303, 5.082], [2.064, 6.485, 7.246], [0.314, 9.482, 12.669], [4.212, 2.204, 16.324], [3.154, 3.211, 9.673], [3.41, 6.631, 14.11], [3.913, 1.186, 6.355], [8.585, 9.196, 10.645], [6.264, 3.545, 9.204], [5.58, 0.991, 14.141], [7.481, 5.096, 12.581], [9.46, 9.825, 6.136], [5.733, 5.859, 14.484], [7.665, 1.368, 7.968], [1.809, 9.397, 5.878], [8.194, 8.027, 9.583], [6.841, 5.403, 6.86], [6.835, 9.361, 7.887], [9.82, 8.729, 11.552], [10.49, 3.471, 10.141], [6.793, 7.977, 8.742], [0.389, 10.054, 5.352], [3.007, 0.001, 5.645], [8.906, 5.144, 18.76], [3.948, 2.685, 5.636], [3.704, 4.652, 9.005], [1.074, 7.456, 8.081], [0.328, 6.162, 5.315], [9.141, 1.09, 8.642], [9.542, 6.713, 6.193], [3.378, 0.577, 10.108], [3.537, 4.511, 7.409], [5.353, 2.19, 8.944], [7.418, 3.966, 14.973], [0.837, 4.727, 9.529], [3.166, 1.264, 7.8], [1.465, 8.93, 7.44], [9.234, 4.287, 10.757], [5.497, 7.321, 12.41], [2.218, 7.992, 5.116], [9.907, 0.275, 13.039], [8.043, 3.822, 11.732], [8.254, 5.712, 6.08], [3.401, 1.38, 12.494], [6.946, 0.243, 7.017], [3.181, 0.05, 11.62], [9.786, 8.29, 23.167], [2.783, 1.792, 21.599], [8.032, 4.196, 23.594], [8.035, 0.382, 22.079], [9.781, 1.794, 21.596], [4.534, 0.382, 22.082], [3.081, 4.455, 19.282], [7.987, 0.158, 20.033], [2.783, 7.04, 21.582], [1.035, 9.434, 23.599], [9.754, 1.168, 18.291], [8.038, 9.438, 23.6], [9.785, 4.513, 21.78], [6.285, 8.291, 23.171], [6.283, 9.767, 21.79], [1.036, 5.628, 22.062], [0.695, 8.478, 13.879], [3.043, 5.553, 17.633], [4.531, 9.438, 23.605], [9.77, 2.361, 15.61], [9.79, 7.04, 21.58], [2.785, 3.046, 23.18], [6.284, 3.049, 23.175], [8.032, 1.752, 23.551], [0.204, 2.179, 19.575], [9.783, 3.047, 23.178], [9.786, 9.767, 21.784], [10.328, 9.597, 16.764], [3.793, 1.519, 18.242], [1.191, 6.494, 17.915], [4.536, 1.75, 23.556], [2.066, 2.643, 18.876], [6.045, 6.697, 19.429], [1.035, 0.381, 22.078], [9.422, 4.332, 15.657], [2.108, 7.681, 16.337], [1.034, 6.992, 23.538], [5.95, -0.03, 15.887], [1.035, 4.19, 23.596], [1.752, 9.66, 16.107], [4.517, 5.585, 20.032], [7.719, 9.821, 17.517], [6.285, 4.514, 21.774], [8.037, 6.998, 23.533], [6.28, 1.793, 21.595], [2.786, 4.511, 21.782], [2.844, 9.279, 19.643], [8.035, 5.631, 22.06], [4.668, 8.324, 19.242], [4.536, 4.195, 23.596], [1.41, 5.478, 19.696], [2.784, 8.289, 23.17], [1.024, 0.217, 20.03], [3.488, 1.44, 14.592], [1.03, 1.747, 23.552], [7.395, 8.132, 19.141], [4.702, 3.222, 18.698], [8.203, 4.602, 17.384], [6.286, 7.044, 21.581], [5.351, 0.294, 17.772], [10.303, 4.49, 13.913], [6.008, 6.194, 17.482], [2.574, -0.189, 17.881], [1.58, 0.73, 14.85], [4.538, 6.997, 23.533], [1.318, 8.197, 19.005], [6.353, 9.887, 19.254], [2.784, 9.765, 21.786], [9.864, 3.907, 19.152], [4.33, 0.32, 19.957], [4.535, 5.63, 22.061], [8.917, 0.709, 16.494], [8.455, 2.578, 12.656], [6.153, 3.574, 16.912], [2.798, 3.638, 12.048], [7.868, -0.247, 14.959], [0.424, 5.538, 16.261], [4.281, 7.062, 16.217], [3.778, 10.065, 15.472], [7.522, 0.694, 13.117], [7.755, 5.492, 19.855], [1.149, 6.329, 14.199], [9.602, 6.588, 18.316], [1.734, 9.894, 11.898], [2.393, 3.143, 14.043], [7.755, 7.664, 16.754], [3.057, 5.833, 9.836], [7.16, 1.713, 16.594], [4.476, 4.855, 12.357], [8.335, 6.326, 14.948], [0.282, 2.267, 13.605], [9.721, 9.407, 19.182]]}, "run_times": ["melt and quench of 2 cells with the learned potential PET-MAD, 64 runs (164 atoms): 2,762 to 4,802 s each on 4 vCPUs (AMD EPYC, Intel Xeon).", "r²SCAN relaxation in VASP, 128 runs (164 atoms): 996 to 7,577 s each on 16 vCPUs (AMD EPYC, Intel Xeon).", "HSE06 single point in VASP, 4 runs (164 atoms): 1,537 to 2,194 s each on 16 vCPUs (AMD EPYC, Intel Xeon)."]}